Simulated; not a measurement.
{"formula": "AsSe2", "space_group": "C2", "property": "orbital make-up of the electronic states", "method": {"name": "r²SCAN+rVV10, with Löwdin's projections of the states", "program": "our DFT code", "known_error": "In our tests on 61 crystals, our DFT code and VASP agreed within 0.05 eV on a centre and 1 point on a share nine times in ten, but another choice of orbitals often changes a share by 10 to 60% of itself, and typically moves a centre by 0.1 eV, or by 0.3 for an early metal's d and 0.7 for a metal's p."}, "notes": ["Our DFT code projects the states on free atoms' orbitals, made orthogonal by Löwdin's method, and our own script averages over energy, so counts and shares are approximate.", "A shell's centre is the mean energy of the middle 80% of its filled states, over all its element's atoms, and its marks are the means around their 10% and 90% points. Its count includes its share of the bonds, so a formally empty shell has one too.", "Energies are from the valence-band top, and states are counted down to −17 eV. A shell may have gaps between its marks, so its centre is a mean and needn't be a level. Weight in a distant band can pull a mark far out, and the centre too.", "The shares of the highest filled and the lowest empty state are means over any states that are degenerate with them. Those within 0.3 eV can differ, since a flatter band nearby can outweigh that state.", "The rest of the states lies in shells that aren't named, such as most elements' outer s, or in no orbital, as between the atoms.", "These states are calculated without spin–orbit coupling, which would split Se 4p.", "The remaining notes are on the crystal's structure and ground state.", "The gap in r²SCAN+rVV10 is typically 20 to 30% too narrow, by our tests."], "values": {"filled_shells": {"As 4s": {"electrons_per_atom": 1.8, "centre_eV": -10.39, "lower_mark_eV": -15.0, "upper_mark_eV": -3.2}, "As 4p": {"electrons_per_atom": 2.8, "centre_eV": null, "lower_mark_eV": null, "upper_mark_eV": -1.4}, "Se 4p": {"electrons_per_atom": 4.2, "centre_eV": -2.89, "lower_mark_eV": -6.8, "upper_mark_eV": -0.7}}, "shares_within_0.3_eV_of_the_valence_band_top_percent": {"Se 4p": 83, "As 4p": 10, "As 4s": 3, "the rest": 3}, "shares_within_0.3_eV_of_the_conduction_band_bottom_percent": {"Se 4p": 46, "As 4p": 40, "As 4s": 3, "the rest": 11}, "shares_of_the_highest_filled_state_percent": {"Se 4p": 84, "As 4p": 10, "As 4s": 3, "the rest": 3}, "shares_of_the_lowest_empty_state_percent": {"Se 4p": 53, "As 4p": 35, "As 4s": 2, "the rest": 10}}, "structure": {"cell": {"a": 15.448, "b": 4.166, "c": 11.925, "beta": 124.08}, "sites": [["As", "4c", 0.1323, 0, 0.4404], ["As", "4c", 0.184, 0.9137, 0.059], ["Se", "4c", 0.0332, 0.2793, 0.9319], ["Se", "4c", 0.0916, 0.3678, 0.5662], ["Se", "4c", 0.1681, 0.7929, 0.8516], ["Se", "4c", 0.2039, 0.3793, 0.3513]], "relaxed_in": "r²SCAN+rVV10", "starting_structure": "a calculated one from the Alexandria database"}, "ground_state": {"method": "r²SCAN+rVV10", "program": "our DFT code", "energy_above_hull_meV_per_atom": 15, "magnetic_order": "none"}, "notes_on_the_results": {"notes": ["Part of As 4p lies far down, among the s bands, which pull its lower mark down to −10.7 eV, and can pull its centre too, which comes out at −4.03 eV, so neither is given as a value."]}, "run_times": {"this_property": ["Our DFT code, r²SCAN+rVV10 single point with density of states (12 atoms, 7×7×7 k-mesh, 14×14×14 k-mesh for the density of states): 3.8 min on 16 vCPUs (AMD EPYC)."]}}